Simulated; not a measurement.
{"formula": "Nb4C2BiS", "space_group": "P-6m2", "property": "plasma frequency and Fermi velocity", "method": {"name": "r²SCAN", "program": "The DFT code and BoltzTraP2 26.3.1", "known_error": "In our tests on 28 metals, its plasma frequencies missed the measured ones by 13% in the median and were mostly too high, most of all in the magnets Fe and FeSn, at 1.7 and 2.6 times the measured."}, "notes": ["BoltzTraP2 interpolated the bands from 375 irreducible k-points. The sums over the Fermi surface are at 300 K, without spin–orbit coupling. The plasma frequency is Drude's, unscreened. All electrons are taken to have one mean free path λ, which isn't calculated. Correlations that make electrons heavier are left out."], "structure": {"cell": {"a": 3.362, "c": 12.482}, "sites": [["Nb", "2g", 0, 0, 0.3597], ["Nb", "2h", "1/3", "2/3", 0.1879], ["C", "2i", "2/3", "1/3", 0.2697], ["Bi", "1a", 0, 0, 0], ["S", "1d", "1/3", "2/3", 0.5]], "relaxed_in": "r²SCAN", "starting_structure": "a calculated one from the Open Quantum Materials Database"}, "values": {"plasma_frequency_eV": 4.49, "rms_fermi_velocity_1e5_m_per_s": 4.88, "resistivity_times_mean_free_path_1e-16_ohm_m2": 13.0, "lowest_plasma_frequency_eV": 3.34, "highest_plasma_frequency_eV": 4.96, "resistivity_times_mean_free_path_along_best_axis_1e-16_ohm_m2": 10.7, "resistivity_times_mean_free_path_along_worst_axis_1e-16_ohm_m2": 22.1}, "ground_state": {"method": "r²SCAN", "program": "dft", "energy_above_hull_meV_per_atom": 79, "magnetic_order": "none"}, "notes_on_the_results": {"notes": ["The plasma frequency is 4.96 eV in the ab plane and 3.34 along c, with a root mean square of 4.49. On their own k-mesh, these sums have 0.49 states per eV and atom at the Fermi level.", "The resistivity times λ is 10.7 × 10⁻¹⁶ Ω m² in the ab plane and 22.1 along c, with a harmonic mean of 13.0."]}, "run_times": {"this_property": ["r²SCAN single point with band energies, 2 runs (8 atoms, 576 k-points): 19 s (bands at 72 k-points) and 26 s (bands at 168 k-points) on 4 vCPUs.", "r²SCAN single point with band energies, 3 runs (8 atoms, 576 k-points): from 12 s (bands at 375 k-points) to 18 s (bands at 320 k-points) on 16 vCPUs (AMD EPYC), summing to 47 s.", "BoltzTraP2, band interpolation and Boltzmann transport, 3 runs (8 atoms): from 5 s (6 bands, 168 irreducible k-points) to 8 s (6 bands, 375 irreducible k-points) on 4 vCPUs (AMD EPYC), summing to 19 s.", "Together these used 17 vCPU-minutes."]}}